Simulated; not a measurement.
{"formula": "CuP2", "space_group": "P2_1/c", "property": "relaxed structure and ground state", "method": {"name": "vdW-DF2", "program": "VASP 6.6.1", "in_general": "The crystal is relaxed with density functional theory in VASP, a plane-wave PAW code, using vdW-DF2, a nonlocal van der Waals functional, with spin. DFT starts from a learned potential's guess (PET-MAD or PET-OMat) where that lies near the starting structure, and from the starting structure too where the guess goes far. A few collinear magnetic orders are tried wherever a moment survives, and the relaxation keeps the starting symmetry unless such an order lowers it. All this is at 0 K, for perfectly ordered crystals, without zero-point energy, spin–orbit coupling or a Hubbard U. VASP gives the energies, forces and stresses, and our own optimiser moves the atoms and the cell, with the stress corrected for the finite cutoff."}, "values": {"volume_Å3_per_atom": 18.79, "density_g_per_cm3": 3.7, "formation_energy_eV_per_atom": -0.105, "band_gap_eV": 0.47, "least_direct_gap_eV": 0.63, "magnetic_order": "none"}, "structure": {"cell": {"a": 5.756, "b": 5.101, "c": 8.094, "beta": 108.39}, "sites": [["Cu", "4e", 0.1151, 0.1132, 0.4011], ["P", "4e", 0.2564, 0.6828, 0.7326], ["P", "4e", 0.4067, 0.1148, 0.085]], "relaxed_in": "vdW-DF2", "starting_structure": "a measured one from the Crystallography Open Database", "before_relaxation": {"space_group": "P2_1/c", "cell": {"a": 5.802, "b": 4.807, "c": 7.525, "beta": 112.68}, "sites": [["Cu", "4e", 0.1435, 0.0395, 0.4158], ["P", "4e", 0.2493, 0.7212, 0.6989], ["P", "4e", 0.4066, 0.1147, 0.0805]]}}, "measured": ["Measured at an unlisted temperature: a = 5.802 Å, b = 4.807 Å, c = 7.525 Å and β = 112.68° (Acta Chemica Scandinavica 19, 229, 1965; COD 1541349). The relaxed volume is 16.5% larger. In the measured cell, the relaxed fractional coordinates put every atom within 0.39 Å of its measured place."], "notes_on_the_results": {"notes": ["Relaxed CuP₂: space group P2_1/c, 12 atoms in the primitive cell, 18.79 Å³ per atom, 3.70 g/cm³", "Neighbours: Cu has 3 P (2 at 2.32 and 1 at 2.35 Å) and 1 Cu at 2.64 Å [CuP₃, with angles of 114, 116 and 117°]. P1 has 2 P at 2.27 and 2.28 Å and 2 Cu at 2.32 and 2.35 Å. P2 has 3 P (1 at 2.27, 1 at 2.28 and 1 at 2.31 Å) and 1 Cu at 2.32 Å.", "DFT ends in this structure from a learned potential's guess, which lay near the starting structure.", "Formation energy: −0.105 eV per atom, from fcc Cu (space group Fm-3m) and black P (space group Cmce; measured enthalpies start from red P or else from white P, which lies higher).", "Magnetism: no moments survive from a start with parallel spins.", "Band gap (vdW-DF2): 0.47 eV, indirect, from Γ to a point near k = (0.41, 0.04, −0.18). The least direct gap is 0.63 eV, at a point near k = (0.03, 0, −0.07). Here k is in the reciprocal axes of the conventional cell."]}, "run_times": {"this_calculation": ["VASP, vdW-DF2 single point, 3 runs (12 atoms): from 42 s (24 k-points, spin-polarised, light settings) to 84 s (90 k-points) on 16 vCPUs, summing to 3.4 min.", "The learned potential PET-OMat, finite-difference Hessian to precondition DFT's relaxation, 2 runs (12 atoms): 11 to 12 s each on 4 vCPUs (AMD EPYC).", "VASP, vdW-DF2 relaxation, 2 runs (12 atoms): 1.8 min (48 k-points, 3 steps) and 4.0 min (24 k-points, 8 steps) on 16 vCPUs (AMD EPYC).", "VASP, vdW-DF2 single point with band energies (12 atoms, 90 k-points, bands at 229 k-points): 3.5 min on 16 vCPUs (Intel Xeon).", "Together these used 3.4 vCPU-hours."]}}